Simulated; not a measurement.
{"formula": "MgScHf2N4", "space_group": "Imma", "property": "Bader charges", "method": {"name": "r²SCAN, with Bader's analysis of the density", "program": "our DFT code", "known_error": "In our tests on over 100 crystals, our DFT code's and VASP's mean charges of an element differed by 0.01 e in the median, and by about 0.3 e at most, in perchlorates, where our DFT code's match a calculation with all the electrons."}, "notes": ["A Bader charge is not an oxidation state: in a salt it's usually smaller, and in an alloy it also counts how the atoms share the space.", "Our own script averages the atoms' charges, and gives any maximum of the density on a bond between two like atoms of a non-metal or metalloid to those atoms.", "Electrons between the atoms, as in an electride, count as an atom's unless the density has a maximum there.", "The values leave out spin–orbit coupling."], "structure": {"cell": {"a": 6.344, "b": 6.357, "c": 8.979}, "sites": [["Mg", "4a", 0, 0, 0], ["Sc", "4c", 0.25, 0.25, 0.25], ["Hf", "4b", 0, 0, 0.5], ["Hf", "4d", 0.25, 0.25, 0.75], ["N", "8h", 0, 0.0037, 0.7477], ["N", "8i", 0.2439, 0.25, 0.5026]], "relaxed_in": "r²SCAN", "starting_structure": "a calculated one from the Alexandria database"}, "values": {"mean_charges_e": {"Mg": 1.72, "Sc": 1.81, "Hf": 2.24, "N": -2.01}, "mean_basin_volumes_Å3": {"Mg": 4.8, "Sc": 8.8, "Hf": 10.5, "N": 13.9}}, "ground_state": {"method": "r²SCAN", "program": "our DFT code", "energy_above_hull_meV_per_atom": 13, "magnetic_order": "none"}, "run_times": {"this_property": ["Our DFT code, r²SCAN single point with Bader charges (16 atoms, 8×8×8 k-mesh): 18 s on 16 vCPUs (Intel Xeon)."]}}